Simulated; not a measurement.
{"formula": "WMoSe3S", "space_group": "P3m1", "property": "relaxed structure and formation energy", "method": {"name": "r²SCAN+rVV10", "program": "our DFT code", "known_error": "On layered crystals in our tests, it missed measured formation enthalpies by 0.08 eV per atom and volumes by 1.9% on average. Its competing phases and elements may have used any of our builds. Put on one zero, their energies agreed within 0.13 meV per atom in nine of ten, but about one magnetic run in fifty ended in another state."}, "notes": ["The values with spin–orbit coupling rest on a further run, with no atom moved. All the others leave it out. In our tests on six compounds, our DFT code and VASP differed by 0.01 eV per atom on average in the coupling's effect on the formation energy.", "The hull is built from a list of measured and predicted phases of these elements, in the same method. Most of those were relaxed by a learned potential and then loosely by DFT, which in a few left the potential's cell as it was.", "In our tests the cohesive energies of 22 transition metals missed by 0.4 eV per atom on average, and a compound carries its elements' errors in proportion.", "A label such as W1 counts that element's sites, in the structure's order.", "The formation energy is relative to bcc W, bcc Mo, trigonal Se and orthorhombic S₈."], "caution": "Some of these results are doubtful; see the notes after them.", "structure": {"cell": {"a": 3.267, "c": 25.938}, "sites": [["W", "1a", 0, 0, 0], ["W", "1b", "1/3", "2/3", 0.2461], ["Mo", "1a", 0, 0, 0.5004], ["Mo", "1b", "1/3", "2/3", 0.7541], ["Se", "1a", 0, 0, 0.1815], ["Se", "1a", 0, 0, 0.3108], ["Se", "1a", 0, 0, 0.6897], ["Se", "1a", 0, 0, 0.8185], ["Se", "1b", "1/3", "2/3", 0.4359], ["Se", "1b", "1/3", "2/3", 0.5648], ["S", "1b", "1/3", "2/3", 0.059], ["S", "1b", "1/3", "2/3", 0.941]], "relaxed_in": "r²SCAN+rVV10", "before_relaxation": {"source": "a calculated one from the Alexandria database", "space_group": "P3m1", "cell": {"a": 3.288, "c": 29.084}, "sites": [["W", "1a", 0, 0, 0], ["W", "1b", "1/3", "2/3", 0.2497], ["Mo", "1a", 0, 0, 0.503], ["Mo", "1b", "1/3", "2/3", 0.751], ["Se", "1a", 0, 0, 0.1914], ["Se", "1a", 0, 0, 0.308], ["Se", "1a", 0, 0, 0.693], ["Se", "1a", 0, 0, 0.809], ["Se", "1b", "1/3", "2/3", 0.445], ["Se", "1b", "1/3", "2/3", 0.561], ["S", "1b", "1/3", "2/3", 0.0529], ["S", "1b", "1/3", "2/3", 0.947]]}}, "values": {"formation_energy_eV_per_atom": -0.75, "energy_above_hull_meV_per_atom": 11, "cohesive_energy_eV_per_atom": 5.01, "band_gap_eV": 0.66, "gap_is_direct": false, "least_direct_gap_eV": 0.84, "density_g_per_cm3": 7.6, "volume_Å3_per_atom": 19.98, "magnetic_order": "none", "formation_energy_with_spin_orbit_eV_per_atom": -0.736, "band_gap_with_spin_orbit_eV": 0.59, "least_direct_gap_with_spin_orbit_eV": 0.59, "dimensions_of_bonding": 2, "is_polar": true, "nearest_neighbours_Å": {"W–S": 2.43, "Mo–Se": 2.52, "W–Se": 2.52}, "neighbours": {"W1": "6 S at 2.43 Å and 6 W at 3.27 Å [WS₆ trigonal prism]", "W2": "6 Se at 2.52 Å and 6 W at 3.27 Å [WSe₆ trigonal prism]", "Mo1 and Mo2": "6 Se at 2.52 Å and 6 Mo at 3.27 Å [MoSe₆ trigonal prism]", "Se1 and Se2": "3 W at 2.52 Å", "Se3, Se4, Se5 and Se6": "3 Mo at 2.52 Å", "S1 and S2": "3 W at 2.43 Å"}, "lowest_mixture_of_other_formulas": [{"formula": "MoSe2", "space_group": "R3m", "share_of_atoms": 0.375, "formation_energy_eV_per_atom": -0.754, "structure_is_from": "the Materials Project"}, {"formula": "W2MoSe6", "space_group": "Cmcm", "share_of_atoms": 0.375, "formation_energy_eV_per_atom": -0.663, "structure_is_from": "our own calculations"}, {"formula": "WS2", "space_group": "P6_3/mmc", "share_of_atoms": 0.25, "formation_energy_eV_per_atom": -0.916, "structure_is_from": "the Materials Project"}], "energy_above_that_mixture_meV_per_atom": 11}, "notes_on_the_results": {"notes": ["DFT reaches this structure both by itself and after a learned potential has taken the relaxation's first steps. No distortion of lower symmetry was looked for, except any that an order of spins or orbitals brings, so the crystal may be unstable against one.", "With a gap as narrow as this crystal's, r²SCAN+rVV10 can put the wrong valley lowest, as it does in Ge.", "Through its 6 S, W1 shares edges with 6 W. Through its 6 Se, W2 shares edges with 6 W. Through its 6 Se, each Mo shares edges with 6 Mo.", "The strongest bonds, judged by their lengths, form layers, and the shortest contact between those is Se–S at 3.69 Å.", "Another structure of this formula, one from the Materials Project in space group P3m1 too but with its atoms arranged differently, lies 19 meV per atom above the crystal.", "No moments survive from a start with parallel spins.", "The band gap is indirect, from Γ to K. The least direct gap lies at K.", "At its size, the gap in r²SCAN+rVV10 is typically 20 to 40% too narrow, by our tests, and can be under half the real one."]}, "run_times": {"relaxation_and_ground_state": ["The learned potential PET-MAD, first guess at the structure, which DFT may not use (12 atoms): 10 s on 4 vCPUs (AMD EPYC).", "Our DFT code, r²SCAN+rVV10 single point, 3 runs (12 atoms): from 11 s (64 k-points) to 19 s (49 k-points, spin-polarised) on 4 vCPUs (AMD EPYC), summing to 48 s.", "Our DFT code, r²SCAN+rVV10 relaxation, 4 runs (12 atoms): from 14 s (49 k-points, 2 steps) to 25 s (49 k-points, 8 steps) on 4 vCPUs (AMD EPYC), summing to 76 s.", "Our DFT code, r²SCAN+rVV10 relaxation (12 atoms, 225 k-points, 2 steps): 11 s on 16 vCPUs (AMD EPYC).", "Our DFT code, r²SCAN+rVV10 single point with band energies (12 atoms, 144 k-points, bands at 78 k-points): 14 s on 16 vCPUs (AMD EPYC).", "Our DFT code, r²SCAN+rVV10 single point with band energies, 2 runs (12 atoms, 144 k-points): 16 s (bands at 6 k-points) and 21 s (bands at 17 k-points) on 4 vCPUs (AMD EPYC).", "Our DFT code, r²SCAN+rVV10+SOC single point with band energies (12 atoms, 64 k-points, bands at 9 k-points): 13 s on 16 vCPUs (AMD EPYC).", "Together these used 22 vCPU-minutes."]}}